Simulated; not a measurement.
{"formula": "YScTeO6", "space_group": "P-31c", "property": "electric field gradients and quadrupole couplings", "method": {"name": "r²SCAN", "program": "dft", "known_error": "In our tests on 74 crystals, 83 quadrupole couplings of various elements lay typically 10% from the measured ones, and within 25% four times in five, though small ones can be far off."}, "notes": ["The gradients are for atoms at rest. Vzz is the tensor's principal value of largest size. A coupling is the size of eQVzz/h, for the isotope's tabulated quadrupole moment Q (Stone, IAEA, INDC(NDS)-0833, 2021).", "Spin–orbit coupling is left out, which can move the gradients at and beside Te. In our tests it moved some heavy elements' by next to nothing, and Bi's in Bi₂Se₃ by over half.", "The remaining notes are on the crystal's structure and ground state.", "The gap in r²SCAN is typically 20 to 30% too narrow, by our tests."], "structure": {"cell": {"a": 5.288, "c": 9.586}, "sites": [["Y", "2b", 0, 0, 0], ["Sc", "2c", "1/3", "2/3", 0.25], ["Te", "2d", "2/3", "1/3", 0.25], ["O", "12i", 0.0255, 0.3697, 0.6379]], "relaxed_in": "r²SCAN", "starting_structure": "a calculated one from the Alexandria database"}, "values": {"sites": {"Y": {"Vzz_1e21_V_per_m2": -0.67, "asymmetry": 0.0}, "Sc": {"Vzz_1e21_V_per_m2": 2.94, "asymmetry": 0.0, "Vzz_axis": "along c", "isotope": "45Sc", "quadrupole_coupling_size_MHz": 15.6, "highest_NQR_line_MHz": 3.35}, "Te": {"Vzz_1e21_V_per_m2": 1.61, "asymmetry": 0.0}, "O": {"Vzz_1e21_V_per_m2": 10.5, "asymmetry": 0.28, "isotope": "17O", "quadrupole_coupling_size_MHz": 6.47, "highest_NQR_line_MHz": 1.91}}}, "ground_state": {"method": "r²SCAN", "program": "dft", "energy_above_hull_meV_per_atom": 33, "magnetic_order": "none"}, "run_times": {"this_property": ["r²SCAN single point with electric field gradients (18 atoms, 196 k-points): 13 s on 4 vCPUs (AMD EPYC)."]}}